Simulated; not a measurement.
{"formula": "NaMnCrF6", "space_group": "P321", "property": "band gap", "method": {"name": "HSE06, without phonons or spin–orbit coupling", "program": "dft", "known_error": "In our tests on 44 magnetic insulators of 3d metals, HSE06 missed the measured gap, mostly an edge of absorption, by 0.7 eV on average, and was usually too wide."}, "notes": ["The least direct gap is taken within one spin.", "HSE06's band edges were sought on its k-mesh, at points where the ground state's bands lie at or near their edges, and where its own levels pointed to a narrower gap. So a place that symmetry doesn't fix is usually taken from those bands, and is only rough.", "Excitations within a partly filled d shell can absorb light far below this gap.", "Coordinates of k are in the reciprocal axes of the conventional cell.", "The remaining notes are on the crystal's structure and ground state.", "r²SCAN+U can choose the wrong magnetic order, or give one to a crystal that really has none."], "caution": "The crystal's structure or ground state is in some doubt; see the notes after the results.", "structure": {"cell": {"a": 8.988, "c": 4.983}, "sites": [["Na", "3e", 0.3699, 0, 0], ["Mn", "3f", 0.7014, 0, 0.5], ["Cr", "1a", 0, 0, 0], ["Cr", "2d", "1/3", "2/3", 0.4976], ["F", "6g", 0.097, 0.2011, 0.2214], ["F", "6g", 0.1305, 0.5911, 0.2858], ["F", "6g", 0.2248, 0.4595, 0.708]], "relaxed_in": "r²SCAN+U (U = 1.7 eV on Mn and 1 eV on Cr)", "starting_structure": "a measured one from the Crystallography Open Database"}, "values": {"band_gap_eV": 4.9, "gap_type": "between opposite spins", "valence_top_at": "K", "conduction_bottom_at": "L", "least_direct_gap_eV": 5.2, "least_direct_gap_at": "near k = (0.34, 0.32, 0.45)", "sizes_of_the_largest_moments_within_atomic_spheres_μB": {"Mn": 4.26, "Cr": 2.44}}, "ground_state": {"method": "r²SCAN+U", "program": "dft", "energy_above_hull_meV_per_atom": 0, "band_gap_eV": 3.51, "magnetic_order": "ferrimagnetic", "kind_of_order_is_decided_in_this_method": false}, "notes_on_the_results": {"notes": ["The valence top is in the majority spin, and the conduction bottom in the other.", "The remaining notes are on the crystal's structure and ground state.", "The magnetic order is undecided, since the lowest states are too close to rank with confidence.", "The gap depends on the order: in r²SCAN+U and on the same k-points, another state, with opposed spins and no net moment, has a gap that is 0.10 eV wider."]}, "run_times": {"this_property": ["HSE06 single point with band energies (27 atoms, 18 k-points, bands at 5 k-points, spin-polarised): 2.0 min on 16 vCPUs (AMD EPYC)."]}}